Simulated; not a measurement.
{"formula": "BaY2Te4", "space_group": "Pnma", "property": "point defect", "of": {"defect": "interstitial Ba"}, "method": {"name": "HSE06 supercell at one k-point, with the atoms held where r²SCAN+rVV10 left them after a search in PBEsol, and corrected for its size", "program": "VASP 6.6.1, with our DFT code for the band gap and the permittivities, and pydefect 0.10.1 for the correction"}, "notes": ["Charges from +2 to 0 were calculated, in a supercell of 84 atoms whose images lie 13.4 Å apart. There, at one mean-value k-point, away from Γ, VASP relaxed six defect structures with PBEsol, and then, with r²SCAN+rVV10, the best at each charge that the defect held. A relaxation stops, often at its first step in the second functional, once it is predicted to gain under 4 meV more in the first or 8 meV in the second, and that gain is counted. One that runs out of steps may have up to 50 meV left. The size correction (after Kumagai and Oba) uses a static permittivity of 14.2 to 15.8 by axis.", "Only its likeliest places were calculated, so a lower one may have been missed. Only the nearest neighbours are listed, so longer bonds may be left out.", "A shallow level's depth isn't the hybrid's own, since the model takes its mass and permittivity from the study in r²SCAN.", "The remaining notes are on the crystal's structure and ground state.", "Without spin–orbit coupling, a narrow gap in r²SCAN+rVV10 of a compound of Sb, Te, Hg or Tl can be too wide as well as too narrow.", "With spin–orbit coupling a gap in r²SCAN+rVV10 is usually too narrow, so it needn't be nearer the real one than the gap without."], "caution": "Some of these results are doubtful; see the notes after them.", "values": {"host_band_gap_eV": 1.41, "stable_charges": [2, 1, 0], "further_charges_may_be_stable": true, "transition_levels": [{"charges": "+2/+1", "above_valence_band_eV": 1.3, "below_conduction_band_eV": 0.11, "kind": "shallow donor"}, {"charges": "+1/0", "above_valence_band_eV": 1.38, "below_conduction_band_eV": 0.03, "kind": "shallow donor"}]}, "structure": {"cell": {"a": 13.708, "b": 4.458, "c": 16.193}, "sites": [["Ba", "4c", 0.2385, 0.25, 0.1695], ["Y", "4c", 0.059, 0.25, 0.3906], ["Y", "4c", 0.0815, 0.25, 0.9036], ["Te", "4c", 0.0914, 0.25, 0.5765], ["Te", "4c", 0.2956, 0.25, 0.8387], ["Te", "4c", 0.3723, 0.25, 0.5292], ["Te", "4c", 0.4726, 0.25, 0.284]], "relaxed_in": "r²SCAN+rVV10", "starting_structure": "a measured one from the Crystallography Open Database"}, "ground_state": {"method": "r²SCAN+rVV10", "program": "our DFT code", "energy_above_hull_meV_per_atom": 0, "magnetic_order": "none"}, "notes_on_the_results": {"notes": ["VASP then ran HSE06 on two of the defect's structures and on the perfect cell, with the atoms held. Those are the states that were stable in r²SCAN or might become so, and the hybrid hasn't tested any other charge. The valence-band top is the perfect cell's highest level, moved by r²SCAN's step from its k-point to the true top, and the gap of 1.4 eV is HSE06's by our DFT code. These values leave out spin–orbit coupling, which narrows the ground state's gap by 0.20 eV.", "As the Fermi level rises through the gap, the defect's charge goes from +2 to +1, then 0. (+2/+1) is shallow: no deeper state of its electron was found, and a hydrogen-like model with a calculated band mass of 0.44 free-electron masses binds it by roughly 0.11 eV. (+1/0) is shallow: no deeper state of its electron was found, and a hydrogen-like model with a calculated band mass of 0.44 free-electron masses binds it by roughly 0.027 eV. No negative state was found to be stable in the gap.", "Counting from the valence-band top, the study from r²SCAN+rVV10's energies, in the same gap, has (+2/+1) shallow, about 0.11 eV from the conduction-band bottom by a hydrogen-like model; (+1/0) shallow, about 0.027 eV from the conduction-band bottom by a hydrogen-like model.", "At a charge of +2, it has 5 Te at 3.07 to 3.29 Å, 1 Ba at 3.40 Å and 3 Y at 3.68 to 3.74 Å.", "No run was made at a negative charge, since the search stops where PBEsol shows no level of the defect's own for more electrons, so such a state isn't ruled out.", "The remaining notes are on the crystal's structure and ground state.", "The ground state's band edges weren't searched for again with spin–orbit coupling, so its gap with that may be too wide."], "on_the_method": {"known_error": "This sort of defect wasn't checked systematically, but donors' levels deeper than 0.1 eV were 0.3 eV from measured ones on average, and anion vacancies' 0.5 eV."}}, "run_times": {"this_property": ["Our DFT code, r²SCAN single point (28 atoms, 12 k-points): 37 s on 4 vCPUs (AMD EPYC).", "Our DFT code, r²SCAN single point (28 atoms, 60 k-points): 29 s on 16 vCPUs (AMD EPYC).", "Our DFT code, r²SCAN single point with band energies, 2 runs (28 atoms, 12 k-points): 16 s (bands at 7 k-points) and 62 s (bands at 76 k-points) on 16 vCPUs (AMD EPYC).", "Our DFT code, HSE06 single point with band energies (28 atoms, 6 k-points, bands at 2 k-points): 6.2 min on 32 vCPUs (Intel Xeon).", "Our DFT code, r²SCAN single point with band energies (28 atoms, 24 k-points, bands at 4 k-points): 62 s on 4 vCPUs (Intel Xeon Platinum 8259CL).", "Our DFT code, r²SCAN DFPT Γ-point phonons, permittivity and Born charges with their ground state (28 atoms, 24 k-points, further k-points of its own for the field's response): 13 s on one H100 GPU.", "pydefect, finite-size charge corrections, 8 runs: 2 to 4 s each on 4 vCPUs (AMD EPYC), summing to 21 s.", "Its runs, timed or not, include those on the perfect crystal, and the semilocal search for the defect's structures."]}}